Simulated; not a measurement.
{"formula": "Ca4Nb2O9", "space_group": "P2_1/c", "property": "point defect", "of": {"defect": "Ca on Nb's site", "site": ["Nb", "4e", 0.3301, 0.5082, 0.1621]}, "method": {"name": "r²SCAN supercell at one k-point, searched from several starting structures in PBEsol, relaxed in VASP, given its energies by single points in our DFT code, corrected for its size, and set against HSE06's band edges", "program": "VASP 6.6.1 for the supercells' structures, with our DFT code for their energies, our DFT code for the band edges and the permittivity, and pydefect 0.10.1 for the correction", "known_error": "This sort of defect wasn't checked systematically, but donors' levels deeper than 0.1 eV were 0.4 eV from measured ones on average, and anion vacancies' 0.6 eV; formation energies were 0.5 eV off for Schottky and Frenkel pairs, nearly all in halides, and a like calculation of neutral oxygen vacancies was 0.8 eV off. All those tests but the oxygen vacancies' had VASP's energies for the supercells, and not our DFT code's. The cells weren't relaxed again in our DFT code, which would usually change the energies only slightly."}, "notes": ["The remaining notes are on the crystal's structure and ground state.", "In a wide-gap oxide of Ti, V, Nb, Ta, Mo or W, the gap in r²SCAN is typically 0 to 15% below the measured edge of absorption, by our tests."], "caution": "Some of these results are doubtful; see the notes after them.", "structure": {"cell": {"a": 9.82, "b": 5.522, "c": 17.049, "beta": 123.98}, "sites": [["Ca", "2a", 0, 0, 0], ["Ca", "2d", 0.5, 0, 0.5], ["Ca", "4e", 0.0449, 0.0204, 0.3917], ["Ca", "4e", 0.2865, 0.5022, 0.7705], ["Ca", "4e", 0.3776, 0.0165, 0.0738], ["Nb", "4e", 0.1768, 0.5103, 0.3371], ["Nb", "4e", 0.3301, 0.5082, 0.1621], ["O", "4e", 0.0474, 0.7005, 0.7502], ["O", "4e", 0.1244, 0.616, 0.4246], ["O", "4e", 0.1714, 0.1699, 0.5515], ["O", "4e", 0.1995, 0.7019, 0.6291], ["O", "4e", 0.2232, 0.0926, 0.7342], ["O", "4e", 0.2636, 0.2096, 0.4026], ["O", "4e", 0.3798, 0.6778, 0.3989], ["O", "4e", 0.4435, 0.6183, 0.1066], ["O", "4e", 0.479, 0.2133, 0.2175]], "relaxed_in": "r²SCAN", "starting_structure": "a calculated one from the Materials Project"}, "values": {"host_band_gap_eV": 4.95, "stable_charges": null, "transition_levels": [{"charges": "+3/+2", "above_valence_band_eV": 1.41, "below_conduction_band_eV": 3.54}, {"charges": "+2/+1", "above_valence_band_eV": null, "below_conduction_band_eV": null}, {"charges": "+1/-1", "above_valence_band_eV": null, "below_conduction_band_eV": null}, {"charges": "-1/-3", "above_valence_band_eV": 2.17, "below_conduction_band_eV": 2.78}], "formation_energy_with_fermi_level_at_valence_band_top_eV": {"+3": -0.36, "+2": 1.05, "+1": null, "0": 4.24, "-1": 5.63, "-2": 7.95, "-3": 9.96}, "formation_energy_with_fermi_level_in_mid_gap_eV": 2.54, "growth_for_these_energies": {"favours_the_defect": "most", "chemical_potentials_from_elements_at_0_K_eV": {"Ca": -5.34, "Nb": -8.7}, "in_equilibrium_with": ["O₂ gas at 1000 K and 1 bar", "solid CaO from the Materials Project"]}, "opposite_growth": {"chemical_potentials_from_elements_at_0_K_eV": {"Ca": -2.73, "Nb": -0.9}, "in_equilibrium_with": ["solid Ca₂Nb₂O₇ from the Materials Project", "solid CaNb₂O₄ from the Materials Project"], "adds_to_formation_energy_eV": 5.2}, "unpaired_electrons": {"+3": 0, "+2": 1, "+1": 0, "-1": 0, "-3": 0}}, "ground_state": {"method": "r²SCAN", "program": "our DFT code", "energy_above_hull_meV_per_atom": 0, "magnetic_order": "none"}, "notes_on_the_results": {"notes": ["Charges from +3 to −3 were calculated, in a supercell of 120 atoms whose images lie 11.0 Å apart. There, at one mean-value k-point, away from Γ, VASP relaxed 25 defect structures with PBEsol, and then, with r²SCAN, the best at each charge that the defect held. A relaxation stops, often at its first step in the second functional, once it is predicted to gain under 4 meV more in the first or 8 meV in the second, and that gain is counted. One that runs out of steps may have up to 50 meV left. The size correction (after Kumagai and Oba) uses a static permittivity of 21 to 51 by axis. Of two sites it is on the one that is lowest at a charge of −3, by 0.01 eV in PBEsol. Its other charges were started only there, and on another site its levels may differ.", "Aligned by the mean electrostatic potential, HSE06's valence-band top lies 0.73 eV below r²SCAN's, and its conduction-band bottom 0.36 eV above r²SCAN's, whose gap is 3.86 eV with the supercell's settings. Unless it is said below, a deep level stays put while those edges move, so its depth changes by that edge's shift.", "The formation energies and levels are from single points in our DFT code with r²SCAN, at the same k-point, on the structures that VASP relaxed: the perfect cell's and the defect's at charges of +3, +2, +1, 0, −1, −2 and −3. The elements' energies are our DFT code's too, as the chemical potentials are. The structures, the spins, the orbitals that decide which states count and the relaxation that follows a capture are VASP's. So are r²SCAN's own gap and band edges above.", "The level (−1/−3) takes more than one electron at once (negative U), and there the charge −2 lies 0.15 eV higher.", "At a charge of −3, it has 6 O at 2.19 to 2.31 Å, where Nb had 6 O at 1.92 to 2.17 Å. At a charge of −1, it has 6 O at 2.17 to 2.31 Å, where Nb had 6 O at 1.92 to 2.17 Å, and lies 0.4 Å off the site, and one O atom has moved 1.2 Å off its site. At a charge of +2, with one unpaired electron and 82% of the atoms' spin on two O, it has 7 O at 2.17 to 2.61 Å, where Nb had 6 O at 1.92 to 2.17 Å, and lies 0.6 Å off the site, and one O atom has moved 1.4 Å off its site. At a charge of +3, it has 7 O at 2.15 to 2.42 Å, where Nb had 6 O at 1.92 to 2.17 Å, and lies 0.8 Å off the site, and one O atom has moved 1.6 Å off its site.", "At a charge of −1 the defect can capture an electron from the conduction-band bottom, which frees 2.63 eV. Its luminescence isn't settled, since with the atoms held the charge of −2 didn't stay on the defect, so these numbers are only for information. The atoms then move, by 5.6 amu^½ Å in mass-weighted distance, and give 2.57 eV to phonons, so the emission peaks at 0.06 eV. By the forces that set off that motion, the phonons' mean energy is 11 meV, and so the Huang–Rhys factor is 235. That makes the band 0.39 eV wide at half its height in the cold, and 0.86 eV at 300 K. The two states' parabolas cross 0.00 eV up, which is the classical barrier to capture without light. Any error in HSE06's gap passes into these energies. This capture is at the level (−1/−2), 2.32 eV above the valence-band top and 2.63 eV below the conduction-band bottom. That isn't among the levels above, since the state at a charge of −2 misses being stable by 0.15 eV where it comes nearest. In that state, with one unpaired electron and 90% of the atoms' spin on two O, it has 6 O at 2.19 to 2.27 Å, where Nb had 6 O at 1.92 to 2.17 Å, and lies 0.3 Å off the site.", "The closed shell at a charge of +1 came out unstable beside a stable open one, from whose structure it wasn't started. So a lower form or spin of it may have been missed, and its energy and levels aren't settled.", "These numbers aren't settled, and are only for information. The charges that came out stable are +3, +2, −1 and −3. With the Fermi level at the valence-band top, the formation energy came out at 3.68 eV at a charge of +1. Counted from the valence-band top, the runs put the level (+2/−1) at 1.53 eV.", "O₂ is taken as no richer than at 1000 K and 1 bar, and all else is at 0 K. With the Fermi level less than 0.12 eV above the valence-band top, or less than 1.63 eV below the conduction-band bottom, its energy is below zero, so it would form until it had pushed the Fermi level back.", "Its structure at a charge of +1 isn't described here, and may differ by bonds that are broken or made. This Ca has no valence electron left to give once the defect's charge is −3, so at −1 and +3 the further holes are on the host's atoms, some of which may have formed a new bond. Only the nearest neighbours are listed, so longer bonds may be left out. In such a compound of Nb, HSE06's gap may be too wide as well as too narrow, and the levels' depths err with it. The edges' error also passes into the formation energies of charged states, and of those with a shallow or localised carrier."]}, "run_times": {"this_property": ["Our DFT code, r²SCAN single point (60 atoms, 16 k-points): 16 s on 16 vCPUs (AMD EPYC).", "Our DFT code, r²SCAN single point, 8 runs (120 atoms, 1 k-point): from 42 s (charged cell) to 2.7 min (spin-polarised, charged cell) on 4 vCPUs (Intel Xeon), summing to 13 min.", "Our DFT code, HSE06 single point with band energies (60 atoms, 8 k-points, bands at 4 k-points): 5.8 min on 32 vCPUs (AMD EPYC).", "Our DFT code, r²SCAN single point with band energies (60 atoms, 30 k-points, bands at 4 k-points): 19 s on 16 vCPUs (AMD EPYC).", "Our DFT code, r²SCAN DFPT Γ-point phonons, permittivity and Born charges with their ground state (60 atoms, 16 k-points, further k-points of its own for the field's response): 6.7 min on 16 vCPUs (AMD EPYC).", "pydefect, finite-size charge corrections, 30 runs: 2 to 4 s each on 4 vCPUs (AMD EPYC), summing to 82 s.", "Its runs, timed or not, include those on the perfect crystal, and any on an element, but not those behind its hull of competing phases."]}}